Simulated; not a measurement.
{"formula": "Ag2UO2F4", "space_group": "C2/m", "property": "effective masses", "method": {"name": "r²SCAN without spin–orbit coupling or phonons, as the bare bands' conductivity masses, averaged over each edge's carriers at 300 K", "program": "The DFT code and BoltzTraP2 26.3.1"}, "notes": ["A carrier's mass is the harmonic mean over directions.", "The distance to the next band is the least at one k-point, among the states within 0.1 eV of the edge.", "A density-of-states mass gives the effective density of states at 300 K, and can lie under the conductivity mass where a band isn't parabolic.", "Values are capped at 50 mₑ. A heavier mass is only rough, and the interpolation's noise can make it far too light.", "In reality an actinide's 5f bands are much changed by spin–orbit coupling and by correlation, which are left out, so the figures for any edge that is made of them are only a rough guide.", "Coordinates of k are in the reciprocal axes of the conventional cell.", "The remaining notes are on the crystal's structure and ground state.", "Where empty 5f levels set the gap, that in r²SCAN can be far narrower than a hybrid functional's, and we haven't tested it against measurement.", "With spin–orbit coupling a gap in r²SCAN is usually too narrow, so it needn't be nearer the real one than the gap without."], "caution": "Some of these results are doubtful; see the notes after them.", "values": {"electron_mass_mₑ": 33, "electron_masses_by_direction_mₑ": {"along c": 11, "along b": "over 50", "normal to the bc plane": "over 50"}, "electron_density_of_states_mass_mₑ": 27, "effective_density_of_conduction_states_at_300_K_per_cm3": 3.6e+21, "conduction_bottom_at": "zone-boundary point k = (0.5, 0.5, −0.5)", "distance_to_the_next_conduction_band_eV": 0.13, "hole_mass_mₑ": 7.6, "hole_masses_by_direction_mₑ": {"along c": 3.2, "along b": 18, "normal to the bc plane": 30}, "hole_density_of_states_mass_mₑ": 15, "effective_density_of_valence_states_at_300_K_per_cm3": 1.4e+21, "valence_top_at": "zone-boundary point k = (0.5, 0.5, 0)", "distance_to_the_next_valence_band_eV": 0.0}, "structure": {"cell": {"a": 9.833, "b": 6.408, "c": 4.077, "beta": 98.73}, "sites": [["Ag", "4i", 0.3596, 0, 0.645], ["U", "2a", 0, 0, 0], ["O", "4i", 0.1293, 0, 0.3715], ["F", "8j", 0.1067, 0.2813, 0.8444]], "relaxed_in": "r²SCAN", "starting_structure": "a calculated one from the Alexandria database"}, "ground_state": {"method": "r²SCAN", "program": "dft", "energy_above_hull_meV_per_atom": 15, "magnetic_order": "none"}, "notes_on_the_results": {"notes": ["Electrons, whose edge lies at the zone-boundary point k = (0.5, 0.5, −0.5): 11.2 mₑ along c, 550 along b and 860 normal to the bc plane, with a harmonic mean of 32.6. Their density-of-states mass, with all bands and valleys, is 27.3 mₑ. At the edge's own wavevector, the next band lies 0.28 eV higher. Among the states within 0.1 eV of the edge, that vertical distance falls to about 0.13 eV.", "The gap of these bands, 1.75 eV, is well under HSE06's with spin–orbit coupling, 3.38, so their edges may be other states than the real ones, or have other shapes."], "on_the_method": {"known_error": "We have no test on bands as narrow as its electrons' and holes', whose masses depend strongly on the functional, and whose real carriers often hop as small polarons."}}, "run_times": {"this_property": ["r²SCAN single point with band energies, 3 runs (9 atoms, 72 k-points): from 8 s (bands at 2 k-points) to 12 s (bands at 116 k-points) on 4 vCPUs (Intel Xeon), summing to 29 s.", "r²SCAN single point with band energies, 3 runs (9 atoms, 72 k-points): from 6 s (bands at 300 k-points) to 13 s (bands at 320 k-points) on 16 vCPUs, summing to 27 s.", "BoltzTraP2, band interpolation and Boltzmann transport (9 atoms, 8 bands, 390 irreducible k-points): 11 s on 4 vCPUs (AMD EPYC).", "Together these used 9.9 vCPU-minutes."]}}